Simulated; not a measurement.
{"formula": "GaAs", "space_group": "F-43m", "property": "sound speeds, the Debye temperature, and rough estimates of the thermal conductivity", "method": {"name": "Christoffel's equation for sound, starting from the crystal as relaxed in PBE", "program": "dft", "run_in": "PBE", "by_quantity": ["Debye temperature, longitudinal speed of sound, transverse speed of sound: PBE, from the elastic constants"], "in_general": "The elastic constants, from strained cells in the ground state's own method, give the speeds and the Debye temperature. Cahill's model gives the conductivity of a glass, and Slack's formula a rough one for the crystal, with no scattering calculated and the anharmonicity guessed from Poisson's ratio. In our test on 51 measured crystals, with r²SCAN's elastic constants, Slack's was typically off by a factor of 2.6, either way. The ground state's own program gives the stresses. Our own scripts fit the elastic constants to them, and apply the published formulas."}, "values": {"longitudinal_sound_speed_of_a_polycrystal_in_km/s": 4.77, "shear_sound_speed_of_a_polycrystal_in_km/s": 2.83, "Debye_mean_of_the_sound_speeds_in_km/s": 3.12, "highest_sound_speed_in_any_direction_in_km/s": 5.05, "lowest_sound_speed_in_any_direction_in_km/s": 2.38, "acoustic_impedance_of_a_polycrystal_in_MRayl": 24.2, "Debye_temperature_from_the_elastic_constants_in_K": 323, "least_lattice_thermal_conductivity_at_300_K_by_Cahill's_model_in_W/(m_K)": 0.66, "lattice_thermal_conductivity_at_300_K_by_Slack's_formula_in_W/(m_K)": 24.5}, "structure": {"cell": {"a": 5.744}, "sites": [["Ga", "4a", 0, 0, 0], ["As", "4c", 0.25, 0.25, 0.25]], "relaxed_in": "PBE", "starting_structure": "a measured one from the Crystallography Open Database"}, "notes_on_the_results": {"notes": ["Sound, from the elastic constants by the DFT code's PBE: in a polycrystal 4.77 km/s lengthwise and 2.83 in shear, from a bulk modulus of 61.0 GPa, a shear modulus of 40.7 GPa and a density of 5.07 g/cm³. Its acoustic impedance is 24.2 MRayl.", "The three waves' speeds in km/s are 4.43, 3.18 and 3.18 along a. Over all directions they range from 2.38 to 5.05.", "Debye temperature: 323 K, from a mean speed of 3.12 km/s, which is over the single crystal's directions and weights the slowest waves most.", "Cahill's model gives 0.66 W/(m K) at 300 K for the conductivity that its lattice would have as a glass, which is roughly the least that it could have.", "Slack's formula gives 25 W/(m K) at 300 K, for 2 atoms in the primitive cell and a Grüneisen parameter of 1.40, which is only guessed from Poisson's ratio, 0.23. No scattering of phonons was calculated."]}, "run_times": {"this_calculation": ["PBE relaxation in a fixed cell for the elastic constants, 2 runs (2 atoms, 20×20×20 k-mesh, 3 steps): 14 to 16 s each on 16 vCPUs (Intel Xeon)."]}}